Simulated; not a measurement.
{"formula": "Cu4ZrTe4", "space_group": "I-42m", "property": "electronic permittivity and Born charges", "method": {"name": "HSE06 perturbation theory, with the ions held, on the structure from r²SCAN+rVV10", "program": "dft", "known_error": "In our tests of HSE06 on 19 crystals without moments, the electronic permittivity was typically 2% from the measured one, and at worst 35% too low."}, "notes": ["The indices and the reflectance, at normal incidence, hold well below the gap and above the vibrations, and the polarisability is by Clausius and Mossotti's relation. A single permittivity is a mean over directions, and the single index and the reflectance follow from the mean electronic permittivity. The principal indices are listed lowest first, and the birefringence is their spread.", "Tensors have x along a and y in the plane of a and b, and a Born tensor is that of the atom at its site's listed position, with a row for each direction of the field. An element's sites are numbered in the structure's order.", "The structure's stability wasn't tested in HSE06.", "The values leave out spin–orbit coupling.", "The remaining notes are on the crystal's structure and ground state.", "r²SCAN+rVV10 puts Cu's and Ag's filled d levels too high, so such a compound's gap is typically 0.6 to 1.1 eV too narrow, and can close."], "caution": "Some of these results are doubtful; see the notes after them.", "values": {"electronic_permittivity": 8.94, "refractive_index": 2.99, "principal_refractive_indices": [2.981, 2.981, 3.011], "birefringence": 0.03, "reflectance_below_the_gap": 0.249, "electronic_polarisability_Å3_per_formula_unit": 38.1, "electronic_permittivity_tensor": [[8.88, 0, 0], [0, 8.88, 0], [0, 0, 9.06]], "born_charges_e": [{"site": "Cu1", "mean": 0.47, "tensor": [[0.52, 0, 0], [0, 0.42, 0], [0, 0, 0.47]]}, {"site": "Cu2", "mean": 0.79, "tensor": [[0.81, 0.2, 0], [0.2, 0.81, 0], [0, 0, 0.74]]}, {"site": "Zr", "mean": 2.07, "tensor": [[2.03, 0, 0], [0, 2.03, 0], [0, 0, 2.16]]}, {"site": "Te", "mean": -1.15, "tensor": [[-1.15, -0.58, -0.59], [-0.58, -1.15, -0.59], [-0.51, -0.51, -1.14]]}]}, "structure": {"cell": {"a": 5.987, "c": 12.25}, "sites": [["Cu", "4c", 0, 0.5, 0], ["Cu", "4e", 0, 0, 0.2343], ["Zr", "2a", 0, 0, 0], ["Te", "8i", 0.2355, 0.2355, 0.3716]], "relaxed_in": "r²SCAN+rVV10", "starting_structure": "a calculated one from the Alexandria database"}, "ground_state": {"method": "r²SCAN+rVV10", "program": "dft", "energy_above_hull_meV_per_atom": 58, "magnetic_order": "none"}, "notes_on_the_results": {"notes": ["Where the gap without exact exchange is narrow or closed, as it is here, HSE06's electronic permittivity can be far off."]}, "run_times": {"this_property": ["HSE06 single point (9 atoms, 3×3×3 k-mesh): 17 s on 16 vCPUs (AMD EPYC).", "HSE06 DFPT permittivity and Born charges with their ground state (9 atoms, 3×3×3 k-mesh, further k-points of its own for the field's response): 2.0 min on 16 vCPUs (AMD EPYC).", "Together these used 37 vCPU-minutes."]}}